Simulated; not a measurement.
{"formula": "Mg2Ir2Zn", "space_group": "P4/mbm", "property": "Mössbauer parameters", "of": {"nucleus": "193Ir"}, "method": {"name": "r²SCAN", "program": "dft", "known_error": "These runs use the DFT code's usual PAW data, as the ground state did."}, "notes": ["The hyperfine field rests on the calculated magnetic order, leaves out its orbital and dipolar parts, which can be as large, and isn't given as a value. It has hardly been tested at this nucleus, and may be several times off.", "Spin–orbit coupling is left out, which can move the gradients at and beside Ir. In our tests it moved some heavy elements' by next to nothing, and Bi's in Bi₂Se₃ by over half.", "The gradients are those of the magnetic state, whose order, uneven filling of the orbitals or slight distortion can give a site a gradient or an asymmetry that the structure's symmetry forbids."], "caution": "The crystal's structure or ground state is in some doubt; see the notes after the results.", "structure": {"cell": {"a": 6.391, "c": 4.05}, "sites": [["Mg", "4g", 0.1662, 0.6662, 0], ["Ir", "4h", 0.3624, 0.8624, 0.5], ["Zn", "2b", 0, 0, 0.5]], "relaxed_in": "r²SCAN", "starting_structure": "a calculated one from the Alexandria database"}, "values": {"sites": {"Ir": {"isomer_shift_mm_per_s": 0.52, "quadrupole_splitting_mm_per_s": -1.52, "Vzz_1e21_V_per_m2": -9.65, "asymmetry": 0.37, "Vzz_axis": "at right angles to c", "contact_hyperfine_field_T": null}}}, "ground_state": {"method": "r²SCAN", "program": "dft", "energy_above_hull_meV_per_atom": 56, "magnetic_order": "ferromagnetic", "kind_of_order_is_decided_in_this_method": false}, "notes_on_the_results": {"notes": ["The parameters are for atoms at rest. Velocities are for the γ ray of 73 keV. The splitting has the sign of eQVzz, for the ground level's tabulated quadrupole moment Q of +751 mb (Stone, IAEA, INDC(NDS)-0833, 2021).", "At Ir the calculation gives a contact hyperfine field of −3.8 T, counted as positive along the crystal's net spin moment.", "By Löwdin's projections in the DFT code, Ir's d orbitals hold 8.56 electrons, and dxy + dx²−y² − (dxz + dyz)/2 − dz² is +0.02, with z along the axis of Vzz. These counts move charge from anions to cations, so they compare only between sites with like neighbours, and to about 0.03 electron. A positive imbalance makes Vzz more positive, but uneven p orbitals, which aren't counted, often outweigh it.", "The isomer shift is against Ir metal, from the density at the nucleus by a straight line that is fitted to the measured shifts of 7 sites. So few sites make the known error itself unsure, and five of them are complex ions, which we calculated in salts of our own choice.", "The remaining notes are on the crystal's structure and ground state.", "The magnetic order is undecided, since the lowest states are too close to rank with confidence. DFT often gives a metal weak moments that the real one lacks, so this one's may not be real."]}, "run_times": {"this_property": ["r²SCAN single point with electric field gradients (10 atoms, 2,268 k-points, spin-polarised): 59 s on 16 vCPUs (Intel Xeon).", "r²SCAN single point with electric field gradients on a coarser k-mesh as a check (10 atoms, 1,078 k-points, spin-polarised): 2.5 min on 4 vCPUs (Intel Xeon).", "r²SCAN single point (10 atoms, 512 k-points, spin-polarised): 74 s on 4 vCPUs (AMD EPYC).", "Together these used 31 vCPU-minutes."]}}